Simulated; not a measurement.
{"formula": "Zr3TaFe8", "space_group": "R3m", "property": "Bader charges", "method": {"name": "r²SCAN, with Bader's analysis of the density", "program": "our DFT code", "known_error": "In our tests on over 100 crystals, our DFT code's and VASP's mean charges of an element differed by 0.01 e in the median, and by about 0.3 e at most, in perchlorates, where our DFT code's match a calculation with all the electrons."}, "notes": ["Sites are numbered by element in the order of the structure's list, and are given only where an element's atoms differ by 0.05 e or more.", "A Bader charge is not an oxidation state: in a salt it's usually smaller, and in an alloy it also counts how the atoms share the space.", "Our own script averages the atoms' charges, and gives any maximum of the density on a bond between two like atoms of a non-metal or metalloid to those atoms.", "Electrons between the atoms, as in an electride, count as an atom's unless the density has a maximum there.", "The values leave out spin–orbit coupling.", "The remaining notes are on the crystal's structure and ground state.", "r²SCAN puts the magnetic metals Cr, Fe and Co too low in energy beside many of their compounds, so one that has been made can seem unstable, most of all where that element is among its competing phases.", "The magnetic orders were compared without spin–orbit coupling, which is strong on Ta, and can change which is lowest.", "r²SCAN can give a metal moments that are too large, or that the real one lacks, and can choose the wrong order."], "values": {"mean_charges_e": {"Zr": 1.37, "Ta": 0.62, "Fe": -0.59}, "charges_of_unlike_sites_e": {"Zr1": 1.42, "Zr2": 1.33, "Zr3": 1.36, "Fe1": -0.51, "Fe2": -0.68, "Fe3": -0.61, "Fe4": -0.57}, "mean_basin_volumes_Å3": {"Zr": 14.1, "Ta": 17.1, "Fe": 14.4}}, "structure": {"cell": {"a": 4.974, "c": 24.385}, "sites": [["Zr", "3a", 0, 0, 0], ["Zr", "3a", 0, 0, 0.1258], ["Zr", "3a", 0, 0, 0.502], ["Ta", "3a", 0, 0, 0.6261], ["Fe", "3a", 0, 0, 0.3132], ["Fe", "3a", 0, 0, 0.8135], ["Fe", "9b", 0.1672, 0.8328, 0.3956], ["Fe", "9b", 0.1665, 0.8335, 0.8979]], "relaxed_in": "r²SCAN", "starting_structure": "a calculated one from the Materials Project"}, "ground_state": {"method": "r²SCAN", "program": "our DFT code", "energy_above_hull_meV_per_atom": 16, "magnetic_order": "ferrimagnetic"}, "run_times": {"this_property": ["Our DFT code, r²SCAN single point with Bader charges (12 atoms, 500 k-points, spin-polarised): 50 s on 16 vCPUs (AMD EPYC)."]}}